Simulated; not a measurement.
{"formula": "C6H10N2O4", "space_group": "Ibam", "property": "band gap", "method": {"name": "HSE06, without phonons or spin–orbit coupling, but for the values that name the coupling", "program": "dft", "known_error": ""}, "notes": ["Coordinates of k are in the reciprocal axes of the conventional cell."], "structure": {"cell": {"a": 8.25, "b": 12.228, "c": 6.731}, "sites": [["C", "8j", 0.0799, 0.1047, 0], ["C", "8j", 0.0892, 0.8985, 0], ["C", "8j", 0.1745, 0.9974, 0], ["H", "8j", 0.1572, 0.8226, 0], ["H", "16k", 0.0707, 0.2958, 0.1608], ["H", "16k", 0.0731, 0.3947, 0.3371], ["O", "8j", 0.1631, 0.1918, 0], ["O", "8j", 0.173, 0.5034, 0], ["N", "8g", 0, 0.3454, 0.25]], "relaxed_in": "r²SCAN+rVV10", "starting_structure": "a measured one from the Crystallography Open Database"}, "values": {"band_gap_eV": 2.3, "gap_type": "indirect", "valence_top_at": "zone-boundary point k = (0, 1, 0)", "conduction_bottom_at": "zone-boundary point k = (0.5, 0.5, 0)", "least_direct_gap_eV": 2.4, "least_direct_gap_at": "zone-boundary point k = (0.5, 0.5, 0)", "band_gap_with_spin_orbit_eV": 2.3}, "ground_state": {"method": "r²SCAN+rVV10", "program": "dft", "energy_above_hull_meV_per_atom": 146, "band_gap_eV": 1.61, "magnetic_order": "none"}, "notes_on_the_results": {"notes": ["Spin–orbit coupling doesn't change the gap in r²SCAN on this structure, and so is taken not to change HSE06's.", "The remaining notes are on the crystal's structure and ground state.", "Its volume ends 6% smaller than in the measured structure from which it began. The calculation leaves out thermal and zero-point expansion."]}, "run_times": {"this_property": ["HSE06 single point with band energies (44 atoms, 36 k-points, bands at 4 k-points): 20 s on 16 vCPUs (AMD EPYC).", "r²SCAN single point (44 atoms, 32 k-points): 20 s on 4 vCPUs (Intel Xeon).", "r²SCAN single point (44 atoms, 128 k-points): 9 s on 16 vCPUs (AMD EPYC).", "r²SCAN single point with band energies, 2 runs (44 atoms, 32 k-points): 6 s (bands at 25 k-points) and 8 s (bands at 45 k-points) on 16 vCPUs (AMD EPYC).", "r²SCAN+SOC single point with band energies (44 atoms, 32 k-points, with a search for the band edges over many further k-points): 12 s on 16 vCPUs (AMD EPYC).", "Together these used 16 vCPU-minutes.", "Of these, the runs added for a study of the band edges with spin–orbit coupling (methods run: r²SCAN, r²SCAN+SOC) used 11 vCPU-minutes.", "A calculation may also rest on runs that weren't added for it."]}}